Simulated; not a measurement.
{"formula": "CsRb3Cr2O8", "space_group": "P-3m1", "property": "spin–orbit splittings at the band edges", "method": {"name": "r²SCAN with spin–orbit coupling", "program": "dft", "known_error": "In our tests on 11 semiconductors with no atom heavier than tellurium, r²SCAN's split-off energies were typically 5% under the measured ones (in Carrier and Wei, arXiv:cond-mat/0403409), while its gaps are usually too narrow, and its spin splittings have had only one test against measurement (Sakano et al., arXiv:1205.3005)."}, "notes": ["The bands, and so the gap, were made self-consistent with spin–orbit coupling, with no atom moved.", "The crystal has an inversion, which with time reversal keeps every level twofold, so no band's spins are split.", "The remaining notes are on the crystal's structure and ground state.", "In a chromate or an alkali metal's vanadate, the gap in r²SCAN can be too wide, as four were by 15 to 23% in our tests."], "values": {"r²SCAN_gap_without_the_coupling_eV": 3.37, "r²SCAN_gap_with_the_coupling_eV": 3.35, "valence_top_at": "Γ", "conduction_bottom_at": "M", "valence_spin_splitting_meV": 0, "valence_spin_splitting_coefficient_α_eV_Å": 0, "conduction_spin_splitting_meV": 0, "conduction_spin_splitting_coefficient_α_eV_Å": 0}, "structure": {"cell": {"a": 6.09, "c": 9.133}, "sites": [["Cs", "1a", 0, 0, 0], ["Rb", "1b", 0, 0, 0.5], ["Rb", "2d", "1/3", "2/3", 0.227], ["Cr", "2d", "1/3", "2/3", 0.6972], ["O", "2d", "1/3", "2/3", 0.5192], ["O", "6i", 0.1862, 0.8138, 0.7579]], "relaxed_in": "r²SCAN", "starting_structure": "a calculated one from the Alexandria database"}, "ground_state": {"method": "r²SCAN", "program": "dft", "energy_above_hull_meV_per_atom": 54, "magnetic_order": "none"}, "notes_on_the_results": {"notes": ["Without the coupling, neither edge is a threefold level that lies clear of the other bands, so no split-off energy is given."]}, "run_times": {"this_property": ["r²SCAN+SOC single point with band energies (14 atoms, 36 k-points, with a search for the band edges over many further k-points): 13 s on 16 vCPUs (Intel Xeon)."]}}